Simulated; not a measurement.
{"material": "amorphous SiO₂/largely crystalline HfO₂ with an oxide layer of 75% Pr and 25% P", "family": "dipole layers between amorphous silica and largely crystalline hafnia", "design": {"dopant": "Pr", "codopant": "P", "share": 25}, "added_cations_1e14_per_cm2": {"P": 1.81, "Pr": 5.44}, "method": "Learned potentials made this structure. NEP89 quenched the two films, and PET-MAD relaxed them, and then, with every mass set to 25 u, melted the middle of the stack at 5000 K, held it at 3200 K for 4.5 ps, cooled it to 1400 K in 9 ps and then to 100 K, and relaxed it. r²SCAN in our DFT code at 500 eV (PAW, Γ point, dipole correction) then relaxed it for up to 12 steps, towards 0.12 eV/Å. Atoms tagged 0 stayed where the potentials put them, and those tagged 2 moved as one body. The undoped stacks' and crystalline oxides' values were calculated beforehand in our DFT code, with the same PAW files. A threshold shift is the vacuum step of a blank, which is the same stack with a layer of HfO₂, less this stack's. The learned potential is poor for open 4f shells, so it melted La in place of Pr, and only the DFT relaxation tells the two apart. There Pr is trivalent, with its 4f electrons held in the core, so their levels are left out of the gap. In trials with P alone, no chain of bonds joined the silica to the hafnia in 3 of 16 cells. The shift of such a cell is that of two separate faces with the oxide between them, and not of a bonded gate stack.", "check_against_measurements": "This method missed its check: for six elements, differences between mean shifts were 0.32 V off, where 0.25 was allowed and predicting no change gives 0.44. That supports a large change's direction, and not its size. The other quantities are unchecked. No measured shift was compared for P. No measured shift was compared for Pr.", "limits": "There is no silicon channel, gate metal or fixed charge, and the layer was put at the interface by hand. The potentials have no explicit long-range electrostatics. PET-MAD's energies favour large dipoles more than r²SCAN's do, so it probably exaggerates differences between layers. The slab's free faces can set its gap. The melt's height is fixed by an assumed volume for each oxide, which the added thickness mostly repeats.", "note": "This is one small glass. Its step scatters from glass to glass by 0.6 to 1.2 V, depending on the layer, so only the mean of many is a prediction. A state's shares are as our DFT code divides it among the atoms, and another division would give other shares.", "caution": "Some of these results are doubtful; see the notes after them.", "zero_of_the_shifts": "The blank only adds HfO₂ to HfO₂, which should shift nothing, yet its vacuum step lies 0.26 ± 0.05 V from that of the stack with no layer, for an unknown cause. So the zero of these shifts is unsure by about that much, and those from the blank were mostly more negative than the measured ones.", "threshold_shift_of_all_cells_V": {"mean": -0.484, "standard_error": 0.085, "cells": 127, "mean_from_the_stack_with_no_layer": -0.223}, "r2SCAN": {"vacuum_step_hafnia_less_silica_eV": -0.164, "slab_gap_eV": 4.154, "highest_filled_state_shares": {"O": 0.96, "Si": 0.0, "Hf": 0.04, "Pr": 0.0, "P": 0.0}, "lowest_empty_state_shares": {"O": 0.6, "Si": 0.07, "Hf": 0.07, "Pr": 0.25, "P": 0.01}, "threshold_shift_V": -1.513, "largest_force_left_eV_per_angstrom": 0.088, "dopants": {"P": {"effective_coordination_number": 3.95, "oxygen_bond_angstrom": 1.539, "share_of_its_oxygens_on_Si": 0.12, "share_of_its_oxygens_on_Hf": 0.25}, "Pr": {"effective_coordination_number": 5.08, "oxygen_bond_angstrom": 2.378, "share_of_its_oxygens_on_Si": 0.28, "share_of_its_oxygens_on_Hf": 0.52}}, "Si_O_Si_bridges": 45, "oxygens_on_one_Si": 6, "O_O_bonds": 0}, "structure_from_the_learned_potentials": {"cell_angstrom": [10.5, 10.5, 30.0], "elements": "O O O O Si O O Si Si Si O O Si O O O O Si Si O O O O O Si Si O Si O O O O O Si Si Si O Si Si Si Si O O O O O O Si O O O O O O O O O O Si Si Si O O Si O O Si O O O Si O O O Hf O O Hf O O O Hf O O Hf O Hf Hf O O O O Hf Hf Hf O O O Hf Hf O O O O O O O Hf Hf Hf Hf O O Hf Hf O O O O Hf O O Hf Hf O Hf O Hf O O O Hf O O O O O O Hf O O O O O O Pr Pr Pr O O O O Pr O O O O O O P Pr O O O Pr P", "tags": "0100101111100111011011101001101010000000011100100110101000010000011011102121121212222122211211122112222222111111122211111211211212121212222212111111111111111111111111", "positions_angstrom": [[6.782, 2.084, 7.688], [10.266, 7.431, 10.222], [2.41, 1.189, 8.486], [6.141, 0.869, 5.449], [2.081, 3.795, 14.363], [6.708, 7.78, 6.717], [5.702, 7.468, 12.096], [0.221, 1.257, 11.526], [10.108, 5.79, 9.864], [6.672, 8.706, 12.076], [5.014, 2.152, 12.184], [4.824, 8.987, 5.57], [7.979, 6.825, 7.135], [9.014, 2.264, 15.147], [4.699, 6.165, 10.066], [3.186, 3.568, 13.185], [10.348, 5.186, 8.37], [2.546, 0.259, 9.854], [8.625, 7.484, 10.05], [9.706, 1.882, 8.091], [1.486, 0.393, 11.084], [7.35, 8.717, 13.57], [8.488, 5.853, 10.307], [5.014, 4.557, 7.886], [5.301, 0.877, 11.249], [10.426, 5.354, 6.755], [1.465, 5.712, 6.303], [8.884, 2.168, 13.518], [2.309, 9.248, 9.38], [2.702, 5.34, 8.581], [9.046, 9.865, 14.876], [10.083, 3.88, 6.198], [0.831, 2.753, 11.537], [9.359, 0.531, 8.925], [7.016, 2.098, 6.076], [4.957, 0.007, 6.177], [5.346, 5.989, 5.627], [6.513, 0.741, 8.545], [1.21, 9.049, 8.209], [5.143, 7.518, 6.237], [9.977, 2.309, 6.544], [7.777, 8.546, 10.91], [9.21, 3.608, 12.777], [7.447, 1.637, 13.176], [9.336, 6.486, 6.26], [7.905, 10.429, 8.564], [3.959, 0.378, 10.557], [2.366, 6.455, 7.454], [0.948, 1.643, 6.21], [5.89, 10.119, 12.103], [6.281, 1.24, 10.048], [7.331, 5.355, 7.324], [2.483, 4.838, 15.572], [8.602, 1.874, 5.736], [3.89, 3.726, 10.372], [1.222, 7.476, 7.999], [6.362, 3.542, 5.675], [3.753, 7.246, 7.1], [2.174, 0.802, 6.89], [4.619, 6.341, 11.697], [5.979, 4.816, 6.605], [10.334, 9.829, 8.484], [5.356, 10.391, 7.774], [4.13, 4.898, 9.202], [1.809, 9.721, 6.861], [3.21, 6.72, 12.348], [4.285, 3.591, 11.984], [3.577, 0.885, 6.069], [9.517, 0.936, 10.486], [5.179, 4.907, 12.292], [0.169, 4.049, 12.229], [8.545, 7.534, 8.455], [7.818, 5.438, 22.725], [9.58, 1.447, 20.897], [2.566, 6.558, 23.022], [2.543, 4.059, 20.764], [9.698, 3.949, 20.714], [9.568, 1.306, 23.023], [4.973, 4.484, 19.481], [7.816, 7.965, 22.533], [8.233, 7.131, 18.588], [4.316, 3.974, 24.122], [4.308, 2.717, 22.538], [6.067, 7.93, 24.484], [2.566, 1.309, 23.023], [9.512, 6.663, 20.873], [6.068, 6.556, 23.016], [4.316, 9.223, 24.12], [2.569, 5.124, 24.551], [7.456, 9.766, 19.54], [2.564, 6.905, 20.82], [0.813, 7.964, 22.535], [7.76, 7.999, 20.39], [2.666, 0.482, 18.904], [4.136, 2.932, 20.429], [6.07, 5.122, 24.545], [0.814, 2.715, 22.54], [3.401, 2.408, 18.58], [6.332, 0.47, 18.368], [6.068, 1.306, 23.021], [9.567, 2.679, 24.493], [2.564, 7.931, 24.491], [6.066, 10.37, 24.548], [2.568, 10.372, 24.549], [4.316, 0.192, 22.729], [7.816, 2.714, 22.537], [0.727, 4.294, 18.693], [9.672, 0.118, 19.307], [7.997, 2.734, 20.373], [0.962, 2.952, 20.329], [4.322, 6.362, 19.888], [5.073, 7.653, 18.671], [6.146, 6.776, 20.896], [0.816, 9.22, 24.12], [7.817, 9.219, 24.118], [9.568, 10.369, 24.55], [0.796, 7.187, 16.066], [1.6, 2.451, 15.043], [9.618, 5.441, 17.104], [9.503, 5.365, 19.274], [10.091, 1.107, 13.023], [7.817, 0.19, 22.731], [9.611, 7.651, 17.139], [1.408, 5.62, 17.281], [9.566, 7.928, 24.488], [0.834, 7.938, 20.457], [6.11, 2.047, 16.885], [7.818, 3.972, 24.118], [6.098, 1.967, 20.615], [9.566, 5.122, 24.547], [3.183, 5.835, 18.052], [0.817, 3.971, 24.124], [2.546, 1.433, 20.82], [6.066, 2.682, 24.489], [6.504, 9.776, 16.796], [0.817, 0.188, 22.73], [0.819, 5.436, 22.731], [2.566, 2.681, 24.495], [9.569, 6.555, 23.018], [4.308, 7.966, 22.535], [8.223, 1.571, 18.662], [4.316, 5.44, 22.73], [6.138, 5.146, 16.433], [7.834, 4.248, 19.022], [0.399, 5.12, 11.072], [1.646, 7.321, 13.861], [6.404, 0.635, 14.915], [0.32, 0.734, 15.836], [4.122, 0.215, 14.922], [9.768, 7.844, 13.471], [8.288, 7.582, 15.527], [9.844, 9.6, 17.527], [5.756, 7.489, 16.678], [3.643, 8.318, 15.579], [0.697, 1.469, 18.711], [9.595, 9.09, 20.592], [2.543, 10.332, 16.846], [0.468, 6.97, 18.672], [1.825, 9.68, 14.587], [8.722, 8.49, 14.336], [4.376, 3.874, 17.115], [1.408, 9.58, 19.588], [4.556, 0.012, 19.026], [0.928, 4.671, 13.54], [7.935, 3.786, 16.733], [3.094, 9.754, 15.493]]}, "structure_after_r2SCAN": {"cell_angstrom": [10.5, 10.5, 30.0], "elements": "O O O O Si O O Si Si Si O O Si O O O O Si Si O O O O O Si Si O Si O O O O O Si Si Si O Si Si Si Si O O O O O O Si O O O O O O O O O O Si Si Si O O Si O O Si O O O Si O O O Hf O O Hf O O O Hf O O Hf O Hf Hf O O O O Hf Hf Hf O O O Hf Hf O O O O O O O Hf Hf Hf Hf O O Hf Hf O O O O Hf O O Hf Hf O Hf O Hf O O O Hf O O O O O O Hf O O O O O O Pr Pr Pr O O O O Pr O O O O O O P Pr O O O Pr P", "tags": "0100101111100111011011101001101010000000011100100110101000010000011011102121121212222122211211122112222222111111122211111211211212121212222212111111111111111111111111", "positions_angstrom": [[6.782, 2.084, 7.688], [10.306, 7.424, 10.192], [2.41, 1.189, 8.486], [6.141, 0.869, 5.449], [2.241, 3.631, 14.269], [6.708, 7.78, 6.717], [5.756, 7.437, 12.045], [0.28, 1.251, 11.479], [10.149, 5.775, 9.882], [6.733, 8.666, 12.073], [5.14, 2.133, 12.147], [4.824, 8.987, 5.57], [7.979, 6.825, 7.135], [9.237, 2.158, 15.13], [4.767, 6.154, 10.01], [3.26, 3.468, 13.031], [10.348, 5.186, 8.37], [2.6, 0.242, 9.839], [8.667, 7.467, 10.046], [9.706, 1.882, 8.091], [1.532, 0.374, 11.045], [7.406, 8.62, 13.567], [8.531, 5.843, 10.311], [5.014, 4.557, 7.886], [5.359, 0.832, 11.253], [10.426, 5.354, 6.755], [1.465, 5.712, 6.303], [9.023, 2.114, 13.517], [2.347, 9.237, 9.348], [2.702, 5.34, 8.581], [9.078, 9.87, 14.802], [10.083, 3.88, 6.198], [0.876, 2.753, 11.434], [9.359, 0.531, 8.925], [7.016, 2.098, 6.076], [4.957, 0.007, 6.177], [5.346, 5.989, 5.627], [6.513, 0.741, 8.545], [1.21, 9.049, 8.209], [5.143, 7.518, 6.237], [9.977, 2.309, 6.544], [7.841, 8.538, 10.905], [9.332, 3.577, 12.802], [7.574, 1.632, 13.167], [9.336, 6.486, 6.26], [7.905, 10.429, 8.564], [4.011, 0.345, 10.55], [2.366, 6.455, 7.454], [0.948, 1.643, 6.21], [5.971, 10.082, 12.088], [6.31, 1.228, 10.04], [7.331, 5.355, 7.324], [2.832, 4.544, 15.483], [8.602, 1.874, 5.736], [3.947, 3.696, 10.318], [1.222, 7.476, 7.999], [6.362, 3.542, 5.675], [3.753, 7.246, 7.1], [2.174, 0.802, 6.89], [4.7, 6.293, 11.644], [5.979, 4.816, 6.605], [10.334, 9.829, 8.484], [5.356, 10.391, 7.774], [4.13, 4.898, 9.202], [1.809, 9.721, 6.861], [3.267, 6.62, 12.226], [4.398, 3.549, 11.909], [3.577, 0.885, 6.069], [9.546, 0.933, 10.473], [5.285, 4.866, 12.22], [0.275, 4.02, 12.228], [8.545, 7.534, 8.455], [8.265, 5.053, 22.504], [10.02, 1.088, 20.683], [3.013, 6.172, 22.8], [2.988, 3.714, 20.608], [10.148, 3.592, 20.504], [10.015, 0.921, 22.802], [5.345, 4.159, 19.233], [8.262, 7.579, 22.312], [8.641, 6.768, 18.426], [4.763, 3.588, 23.9], [4.755, 2.332, 22.317], [6.513, 7.545, 24.263], [3.012, 0.923, 22.802], [9.964, 6.312, 20.673], [6.515, 6.171, 22.795], [4.762, 8.838, 23.898], [3.016, 4.738, 24.33], [7.848, 9.432, 19.336], [2.987, 6.579, 20.591], [1.26, 7.579, 22.314], [8.165, 7.659, 20.185], [3.018, 0.184, 18.672], [4.557, 2.578, 20.2], [6.516, 4.737, 24.324], [1.261, 2.329, 22.319], [3.688, 2.132, 18.384], [6.708, 0.198, 18.258], [6.514, 0.921, 22.8], [10.014, 2.294, 24.272], [3.011, 7.545, 24.27], [6.513, 9.985, 24.327], [3.014, 9.987, 24.328], [4.763, -0.194, 22.508], [8.263, 2.329, 22.316], [1.199, 4.029, 18.51], [10.07, -0.237, 19.114], [8.446, 2.388, 20.162], [1.418, 2.633, 20.118], [4.766, 6.069, 19.699], [5.51, 7.422, 18.558], [6.597, 6.379, 20.691], [1.263, 8.834, 23.899], [8.264, 8.833, 23.897], [10.014, 9.984, 24.328], [1.095, 6.896, 15.854], [1.74, 2.271, 14.877], [10.009, 5.128, 16.92], [9.936, 5.025, 19.093], [10.21, 1.066, 12.978], [8.264, -0.196, 22.51], [9.928, 7.34, 16.971], [1.8, 5.398, 17.123], [10.012, 7.542, 24.266], [1.256, 7.62, 20.257], [6.402, 1.859, 16.779], [8.265, 3.587, 23.897], [6.534, 1.619, 20.333], [10.012, 4.736, 24.326], [3.618, 5.668, 17.816], [1.264, 3.586, 23.903], [2.944, 1.094, 20.601], [6.512, 2.296, 24.268], [6.699, 9.534, 16.646], [1.264, -0.198, 22.509], [1.265, 5.051, 22.51], [3.012, 2.296, 24.274], [10.015, 6.17, 22.797], [4.755, 7.581, 22.314], [8.638, 1.235, 18.455], [4.762, 5.055, 22.509], [6.387, 5.012, 16.186], [8.244, 3.936, 18.874], [0.452, 5.149, 11.106], [1.678, 7.281, 13.676], [6.567, 0.496, 14.863], [0.503, 0.586, 15.789], [4.303, 0.06, 14.63], [9.868, 7.922, 13.343], [8.514, 7.482, 15.427], [10.206, 9.283, 17.3], [5.863, 7.298, 16.442], [3.83, 8.164, 15.276], [1.056, 1.15, 18.437], [9.992, 8.735, 20.386], [2.824, 10.14, 16.622], [0.851, 6.703, 18.467], [1.958, 9.567, 14.414], [8.828, 8.478, 14.278], [4.672, 3.65, 16.955], [1.78, 9.283, 19.388], [4.913, -0.211, 18.901], [1.086, 4.595, 13.532], [8.163, 3.683, 16.59], [3.29, 9.607, 15.232]]}, "notes_on_the_results": {"known_limit": "Where our DFT code holds a lanthanide's 4f shell in the core, it uses pslibrary's PAW files with an added f projector. That projector was set by agreement with VASP, so a repeat in VASP isn't wholly independent. "}, "run_times": ["melt and quench of 2 cells with the learned potential PET-MAD, 64 runs (166 atoms): 2,110 to 5,185 s each on 4 vCPUs (AMD EPYC, Intel Xeon).", "r²SCAN relaxation in our DFT code, 127 runs (166 atoms): 153 to 1,042 s each on 16 vCPUs (AMD EPYC, Intel Xeon).", "HSE06 single point in our DFT code, 4 runs (166 atoms): 473 to 722 s each on 16 vCPUs (AMD EPYC)."]}